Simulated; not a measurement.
{"formula": "RbPbLaCl6", "space_group": "P-31c", "property": "band gap under pressure", "method": {"name": "r²SCAN+rVV10, from cells of slightly less and more volume with the shape and atoms relaxed, at 0 K", "program": "dft", "known_error": "In our tests of r²SCAN on nine mostly stiff crystals without moments, the gap's dE/d ln V was on average 1.0 eV from the measured one and its dE/dP 7 meV per GPa, though a soft crystal's error per GPa can be many times that."}, "notes": ["The slopes leave out spin–orbit coupling, which can change them.", "The remaining notes are on the crystal's structure and ground state.", "Without spin–orbit coupling, the gap in r²SCAN+rVV10 of a halide of Tl or Pb is typically about 10% too narrow.", "With spin–orbit coupling a gap in r²SCAN+rVV10 is usually too narrow, so it needn't be nearer the real one than the gap without."], "caution": "Some of these results are doubtful; see the notes after them.", "values": {"gap_slope_with_pressure_meV_per_GPa": 2.4, "gap_slope_with_log_volume_eV": -0.03, "least_direct_gap_slope_with_log_volume_eV": -0.1, "hydrostatic_bulk_modulus_GPa": 12.4}, "structure": {"cell": {"a": 7.501, "c": 13.012}, "sites": [["Rb", "2b", 0, 0, 0], ["Pb", "2c", "1/3", "2/3", 0.25], ["La", "2d", "2/3", "1/3", 0.25], ["Cl", "12i", 0.0092, 0.3741, 0.6303]], "relaxed_in": "r²SCAN+rVV10", "starting_structure": "a calculated one from the Alexandria database"}, "ground_state": {"method": "r²SCAN+rVV10", "program": "dft", "energy_above_hull_meV_per_atom": 94, "band_gap_eV": 4.63, "band_gap_with_spin_orbit_eV": 4.19, "magnetic_order": "none"}, "notes_on_the_results": {"notes": ["With 2% less and more volume (steps of 0.02 in ln V), and the shape and atoms relaxed, the pressure changes by +0.27 and −0.23 GPa, which is a bulk modulus of 12.4 GPa. Each 1% of volume changes a by 0.03% and c by 0.94%.", "The r²SCAN+rVV10 gap changes by 0 meV when squeezed and by −1 meV when stretched, so dE/d ln V is −0.03 eV and dE/dP is 2.4 meV per GPa.", "The least direct gap changes by +2 meV when squeezed and by −2 meV when stretched, so its dE/d ln V is −0.10 eV and its dE/dP is 8.2 meV per GPa.", "A slope of under 1 eV in the volume is within the method's error, so even its sign is unsure."]}, "run_times": {"this_property": ["r²SCAN+rVV10 relaxation in a fixed cell, 5 runs (18 atoms, 75 k-points): from 7 s (1 step) to 19 s (4 steps) on 16 vCPUs, summing to 54 s.", "r²SCAN+rVV10 single point with band energies, 3 runs (18 atoms, 18 k-points, bands at 20 k-points): 7 to 14 s each on 16 vCPUs, summing to 28 s.", "Together these used 22 vCPU-minutes."]}}